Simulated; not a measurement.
{"formula": "AuSn4As3", "space_group": "R3m", "property": "Mössbauer parameters", "of": {"nucleus": "197Au"}, "method": {"name": "r²SCAN+rVV10", "program": "dft", "known_error": "Those of linear gold(I) were 11 to 38% too small, and those of square-planar gold(III) up to 1.9 mm/s off, most of all where the measured one is near zero."}, "notes": ["Spin–orbit coupling is left out, which can move the gradients at and beside Au and Sn. In our tests it moved some heavy elements' by next to nothing, and Bi's in Bi₂Se₃ by over half.", "The line was fitted to shifts from −1.47 to +2.45 mm/s, so one outside that range may be further off."], "structure": {"cell": {"a": 4.068, "c": 50.571}, "sites": [["Au", "3a", 0, 0, 0], ["Sn", "3a", 0, 0, 0.0525], ["Sn", "3a", 0, 0, 0.3083], ["Sn", "3a", 0, 0, 0.5634], ["Sn", "3a", 0, 0, 0.7978], ["As", "3a", 0, 0, 0.2563], ["As", "3a", 0, 0, 0.4884], ["As", "3a", 0, 0, 0.7447]], "relaxed_in": "r²SCAN+rVV10", "starting_structure": "a calculated one from the Alexandria database"}, "values": {"sites": {"Au": {"isomer_shift_mm_per_s": null, "quadrupole_splitting_mm_per_s": -2.58, "Vzz_1e21_V_per_m2": -24.3, "asymmetry": 0, "Vzz_axis": "along c (towards a neighbouring Sn)"}}}, "ground_state": {"method": "r²SCAN+rVV10", "program": "dft", "energy_above_hull_meV_per_atom": 107, "magnetic_order": "none"}, "notes_on_the_results": {"notes": ["The parameters are for atoms at rest. Velocities are for the γ ray of 77.3 keV. The splitting has the sign of eQVzz, for the ground level's tabulated quadrupole moment Q of +547 mb (Stone, IAEA, INDC(NDS)-0833, 2021).", "At Au the isomer shift comes out as +4.17 mm/s.", "By Löwdin's projections in the DFT code, Au's d orbitals hold 9.65 electrons, and dxy + dx²−y² − (dxz + dyz)/2 − dz² is +0.02, with z along the axis of Vzz. These counts move charge from anions to cations, so they compare only between sites with like neighbours, and to about 0.03 electron. A positive imbalance makes Vzz more positive, but uneven p orbitals, which aren't counted, often outweigh it.", "The isomer shift is against a source in Pt, from the density at the nucleus by a straight line that is fitted to the measured shifts of 12 sites. It misses those by nearly a fifth of their range, so the shift isn't given as a value."]}, "run_times": {"this_property": ["r²SCAN+rVV10 single point with electric field gradients (8 atoms, 1,600 k-points): 2.2 min on 4 vCPUs (Intel Xeon).", "r²SCAN+rVV10 single point with electric field gradients on a coarser k-mesh as a check (8 atoms, 1,024 k-points): 2.1 min on 4 vCPUs (Intel Xeon).", "r²SCAN+rVV10 single point (8 atoms, 400 k-points): 42 s on 4 vCPUs (AMD EPYC).", "Together these used 20 vCPU-minutes."]}}